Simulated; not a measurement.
{"material": "amorphous As₃₀Se₇₀", "family": "selector and phase-change alloys", "design": {"base": "Se", "second": "As", "second_percent": 30, "third": null, "third_percent": 0, "fourth": null, "fourth_percent": 0}, "nominal_atomic_percent": {"As": 30.0, "Se": 70.0}, "method": "One cell of this glass, which learned potentials quenched from the melt and DFT then relaxed. One cell's values scatter about the glass's. The melts were cooled under a load, which was chosen to bring six trial glasses near their measured densities. So fast a quench leaves more disorder than a real glass has, and the composition may really crystallise or unmix. VASP then calculated the cells in r²SCAN+rVV10 at one k-point, without spin. A cell counts as relaxed if no force is over 0.15 eV/Å. A learned potential proposes how the ions follow a strain or a field, and directions in which it slides are pinned. That can leave one cell's modulus a fifth too high. The moduli are Voigt's averages, an upper bound. Neighbours are counted within 0.4 Å of the sum of their covalent radii but not across four-membered rings, and their means are over the atoms. The mean bond length averages each kind of bond's median. The formation energy is from the elements' crystals and molecules, whose runs had their own cutoff and k-meshes, with no correction. The electrons' responses are plain r²SCAN's. The spectrum is of independent electrons on a finer mesh, with the empty bands raised by HSE06's shift. Tauc's line is fitted where α is 100,000 to 400,000 per cm. The index is at 1550 nm, from that spectrum alone. The index leaves out the defects' absorption, below the Tauc gap or under 0.25 eV in r²SCAN. A nearly gapless cell's index can be a fifth from the others'.", "check_against_measurements": {"summary": "Against measurements on chalcogenide films and glasses, this method's mean error, and its root-mean-square error in a change, were: density 3% low and 4% (32 cases, and 1 with no value); Young's modulus 14% low and 20% (32 cases); index 7% high and 11% (18 cases); dielectric constant κ 4% high and 24% (8 cases, and 2 with no value); Tauc gap 22% low and 29% (27 cases). Over amorphous materials of all sorts, they were 1% high and 2% for 50 bond lengths, and 1% high and 13% for 53 coordination numbers. Between like materials the Tauc gap did no better than predicting no change. There were too few cases to judge dielectric constant κ. No formation energy or thermal conductivity was compared.", "properties": {"density": {"bar": "met", "least_change_taken_as_resolved": "10%"}, "Young's modulus": {"bar": "missed, with an error in a change of 20%, against a bar of 13% and 44% for predicting no change", "least_change_taken_as_resolved": "22%"}, "refractive index": {"bar": "missed, with an error in a change of 11%, against a bar of 3.5% and 22% for predicting no change", "least_change_taken_as_resolved": "13%"}, "mean bond length": {"bar": "missed, with an error in a change of 2.7% among films, against a bar of 2% and 22% for predicting no change", "least_change_taken_as_resolved": "4%"}, "mean coordination number": {"bar": "missed, with an error in a change of 13% (15% among films), against a bar of 10% and 69% for predicting no change", "least_change_taken_as_resolved": "17%"}}, "failed": {"Tauc gap, between like materials": "an error in a change of 29%, against a bar of 9% and 24% for predicting no change"}}, "atoms_in_the_cell": {"As": 30, "Se": 70}, "density_g_per_cm3": 4.299, "youngs_modulus_gpa": 14.407, "mean_coordination": 2.3, "mean_bond_length_angstrom": 2.413, "formation_energy_ev_per_atom": -0.005, "static_dielectric_constant": 9.57, "refractive_index": 2.779, "tauc_gap_ev": 1.5, "bulk_modulus_gpa": 10.888, "shear_modulus_gpa": 5.63, "electronic_dielectric_constant": 7.403, "hse06_gap_between_levels_at_gamma_ev": 1.819, "failures": [], "structure_from_the_learned_potential": {"cubic_cell_side_angstrom": 14.49, "positions_angstrom": {"As": [[12.539, 11.368, 11.827], [12.004, 5.507, 3.298], [14.086, 9.955, 8.148], [9.106, 2.886, 5.706], [14.249, 0.226, 13.107], [6.502, 4.28, 9.105], [7.043, 10.739, 6.063], [4.223, 4.564, 11.993], [1.259, 7.071, 9.7], [0.285, 2.081, 6.367], [9.456, 10.672, 1.613], [10.975, 1.871, 14.267], [5.84, 7.515, 10.128], [8.689, 2.451, 11.327], [3.056, 7.207, 14.17], [11.704, 7.216, 11.366], [12.663, 9.426, 0.442], [4.102, 7.527, 3.345], [1.645, 10.931, 12.955], [12.145, 14.285, 2.115], [2.86, 3.657, 8.159], [13.083, 12.119, 5.442], [1.026, 0.813, 9.794], [8.343, 1.675, 2.283], [3.596, 9.995, 5.514], [11.682, 7.595, 5.951], [12.033, 5.223, 14.147], [1.507, 2.654, 0.166], [6.2, 9.489, 13.038], [10.301, 9.559, 5.268]], "Se": [[7.735, 6.35, 9.128], [10.893, 6.483, 1.349], [8.169, 8.354, 13.822], [13.406, 6.942, 13.046], [8.623, 12.623, 2.825], [5.981, 2.157, 2.567], [1.529, 13.666, 4.632], [0.15, 10.371, 5.687], [7.265, 12.543, 7.7], [5.24, 9.913, 7.372], [2.495, 8.75, 12.413], [8.625, 8.889, 3.052], [8.692, 3.741, 3.485], [13.695, 9.542, 10.909], [2.885, 7.694, 5.395], [13.245, 7.402, 4.131], [0.578, 1.248, 4.096], [10.147, 6.04, 5.044], [6.843, 1.058, 12.083], [0.326, 12.199, 8.76], [1.799, 14.305, 11.849], [10.487, 13.589, 3.824], [0.816, 0.382, 0.773], [14.207, 4.362, 2.048], [11.749, 10.821, 2.3], [2.906, 0.023, 8.472], [10.754, 11.735, 10.173], [12.763, 3.398, 6.126], [11.715, 2.182, 2.069], [8.681, 2.654, 0.073], [6.279, 14.247, 10.231], [8.935, 13.873, 6.815], [4.893, 1.189, 8.931], [3.253, 5.944, 8.75], [12.405, 5.484, 9.786], [1.352, 3.202, 9.985], [1.227, 7.707, 1.181], [7.681, 0.94, 5.496], [8.594, 9.054, 6.877], [3.218, 11.81, 0.084], [13.86, 6.524, 8.27], [13.374, 13.51, 7.456], [14.295, 2.648, 12.936], [4.715, 12.595, 12.914], [8.301, 2.688, 8.974], [4.883, 0.241, 1.781], [3.767, 14.041, 5.29], [5.102, 13.214, 3.561], [10.492, 0.855, 11.048], [9.483, 13.207, 11.437], [10.938, 13.941, 0.08], [1.539, 4.117, 6.185], [11.246, 11.231, 6.72], [6.636, 6.321, 6.03], [7.091, 9.474, 10.794], [6.785, 11.755, 13.614], [11.251, 1.666, 5.472], [10.319, 5.462, 12.421], [3.575, 1.854, 13.522], [4.949, 3.69, 14.112], [5.033, 9.723, 3.586], [5.951, 4.139, 6.741], [0.002, 11.092, 0.256], [2.098, 5.439, 12.808], [11.058, 10.1, 13.254], [1.465, 5.794, 2.533], [5.943, 6.003, 3.831], [5.86, 6.334, 12.26], [7.319, 7.642, 1.387], [1.838, 9.076, 8.449]]}}, "structure_relaxed_by_dft": {"cubic_cell_side_angstrom": 14.428, "positions_angstrom": {"As": [[12.969, 11.552, 11.183], [12.553, 6.051, 2.907], [14.017, 9.662, 8.01], [9.314, 2.677, 6.037], [14.155, 14.374, 13.096], [6.314, 4.296, 9.098], [6.912, 10.836, 6.072], [4.05, 4.542, 11.873], [1.13, 6.832, 9.571], [0.541, 1.734, 6.3], [9.37, 10.583, 1.163], [10.801, 2.329, 0.302], [5.687, 7.531, 9.961], [8.247, 2.667, 11.567], [2.693, 6.949, 14.103], [11.288, 6.689, 10.934], [12.782, 9.919, 0.167], [4.118, 7.463, 3.372], [1.853, 10.979, 13.324], [11.919, 14.282, 2.359], [2.847, 3.464, 8.142], [12.856, 12.212, 5.188], [1.063, 0.552, 9.804], [7.938, 1.777, 2.614], [3.419, 9.86, 5.636], [11.749, 8.002, 5.8], [12.522, 5.228, 13.807], [1.339, 2.573, 0.069], [6.416, 9.395, 12.929], [10.109, 9.695, 4.983]], "Se": [[7.651, 6.302, 9.171], [10.953, 5.794, 1.145], [8.418, 8.147, 13.44], [12.966, 7.276, 12.554], [8.432, 12.641, 2.087], [5.609, 2.38, 2.804], [1.682, 13.339, 4.4], [0.173, 10.493, 5.043], [7.224, 12.386, 7.929], [5.138, 9.952, 7.391], [1.939, 8.69, 12.609], [8.488, 8.92, 2.682], [8.63, 3.666, 3.958], [12.654, 9.465, 10.021], [2.975, 7.495, 5.474], [13.487, 8.577, 4.156], [0.766, 1.045, 3.98], [11.011, 5.929, 4.732], [6.657, 0.977, 12.348], [0.574, 11.876, 8.326], [1.871, 14.107, 11.879], [9.973, 13.336, 3.668], [0.787, 0.266, 0.775], [13.975, 4.062, 2.66], [11.602, 11.012, 2.019], [2.99, 14.311, 8.509], [11.248, 12.837, 9.891], [12.882, 2.905, 6.312], [11.469, 2.222, 2.634], [8.412, 2.838, 0.504], [6.264, 14.103, 10.46], [8.961, 13.787, 7.279], [4.915, 1.079, 9.095], [3.167, 5.786, 8.675], [12.492, 5.097, 9.536], [1.247, 2.978, 9.887], [0.823, 7.188, 1.185], [7.711, 0.925, 5.96], [8.447, 9.021, 6.574], [3.582, 11.524, 0.464], [13.758, 6.367, 8.009], [13.46, 13.334, 7.288], [14.034, 2.357, 12.801], [4.855, 12.522, 13.148], [8.001, 2.566, 9.199], [4.776, 0.398, 1.871], [3.838, 13.687, 5.27], [5.32, 13.216, 3.498], [10.355, 1.463, 11.623], [9.657, 13.599, 11.386], [10.999, 14.351, 0.153], [1.542, 3.913, 6.141], [11.296, 11.083, 6.605], [6.752, 6.318, 6.07], [6.887, 9.544, 10.582], [7.032, 11.691, 13.484], [11.319, 1.156, 5.844], [10.659, 4.77, 12.3], [3.449, 1.883, 13.426], [4.747, 3.79, 14.047], [4.768, 9.768, 3.628], [5.873, 4.145, 6.719], [0.21, 11.406, 0.658], [1.82, 5.289, 12.595], [11.418, 11.048, 12.933], [1.403, 5.57, 2.805], [6.125, 6.128, 3.824], [5.483, 6.494, 12.16], [7.571, 7.363, 1.019], [1.869, 8.944, 8.622]]}}, "run_times": ["melt and quench on a learned NEP in LAMMPS, and an anneal on PET-MAD-S 1.6, 6 runs (100 atoms): 1,373 to 1,477 s each on 4 vCPUs (AMD EPYC).", "r²SCAN+rVV10 relaxation in VASP, 6 runs (100 atoms): 608 to 2,382 s each on 16 vCPUs (AMD EPYC).", "r²SCAN response to a field in VASP, 2 runs (100 atoms): 1,577 to 2,388 s each on 16 vCPUs (AMD EPYC).", "r²SCAN+rVV10 force constants in VASP, 2 runs (100 atoms): 773 to 836 s each on 16 vCPUs (AMD EPYC).", "r²SCAN+rVV10 elastic constants in VASP, 6 runs (100 atoms): 658 to 1,492 s each on 16 vCPUs (AMD EPYC, Intel Xeon).", "HSE06 levels in VASP, 4 runs (100 atoms): 174 to 1,268 s each on 16 vCPUs (AMD EPYC, Intel Xeon).", "r²SCAN optical spectrum in VASP, 4 runs (100 atoms): 371 to 799 s each on 16 vCPUs (AMD EPYC, Intel Xeon).", "r²SCAN response to a field in VASP, with no result, 2 runs: 97 to 109 s each on 16 vCPUs (Intel Xeon)."]}